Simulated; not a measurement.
{"formula": "MgNiRuGa", "space_group": "Pmmm", "property": "relaxed structure and formation energy", "method": {"name": "r²SCAN", "program": "dft", "known_error": "On alloys and other crystals with few anions or none in our tests, it missed measured formation enthalpies by 0.05 eV per atom and volumes by 1.5% on average. Its competing phases and elements may have used any of our builds. Put on one zero, their energies agreed within 0.13 meV per atom in nine of ten, but about one magnetic run in fifty ended in another state."}, "notes": ["A learned potential took the relaxation's first steps, and DFT finished it. No distortion of lower symmetry was looked for, except any that an order of spins or orbitals brings, so the crystal may be unstable against one.", "The hull is built from a list of measured and predicted phases of these elements, in the same method. Most of those were relaxed by a learned potential and then loosely by DFT, which in a few left the potential's cell as it was.", "In our tests the cohesive energies of 22 transition metals missed by 0.4 eV per atom on average, and a compound carries its elements' errors in proportion.", "The states at the Fermi level are averaged over about 0.1 eV.", "Our list of phases has no other structure of this formula, so none was compared."], "values": {"formation_energy_eV_per_atom": -0.274, "energy_above_hull_meV_per_atom": 30, "cohesive_energy_eV_per_atom": 4.15, "band_gap_eV": 0.0, "states_at_fermi_level_per_eV_per_atom": 0.35, "unenhanced_sommerfeld_coefficient_mJ_per_K2_per_mol_of_atoms": 0.83, "density_g_per_cm3": 7.91, "volume_Å3_per_atom": 13.33, "magnetic_order": "none", "dimensions_of_bonding": 3, "is_polar": false, "nearest_neighbours_Å": {"Mg–Ni": 2.57, "Ru–Ga": 2.57}, "neighbours": {"Mg": "4 Ni at 2.57 Å, 4 Ru at 2.61 Å and 4 Ga at 2.90 Å", "Ni": "4 Mg at 2.57 Å, 4 Ga at 2.61 Å and 4 Ru at 2.90 Å", "Ru": "4 Ga at 2.57 Å, 4 Mg at 2.61 Å, 4 Ni at 2.90 Å and 2 Ru at 3.16 Å", "Ga": "4 Ru at 2.57 Å, 4 Ni at 2.61 Å and 4 Mg at 2.90 Å"}, "shortest_distances_of_other_pairs_Å": {"Mg–Mg": 3.16, "Ni–Ni": 3.16, "Ga–Ga": 3.16}, "lowest_mixture_of_other_formulas": [{"formula": "Mg2Ni3Ga", "space_group": "R-3m", "share_of_atoms": 0.375, "formation_energy_eV_per_atom": -0.326, "structure_is_from": "OQMD"}, {"formula": "NiRu2Ga3", "space_group": "Cmmm", "share_of_atoms": 0.375, "formation_energy_eV_per_atom": -0.408, "structure_is_by_analogy": true}, {"formula": "Mg3Ru2", "space_group": "P4_132", "share_of_atoms": 0.208, "formation_energy_eV_per_atom": -0.138, "structure_is_from": "the Materials Project"}, {"formula": "Ru", "share_of_atoms": 0.042}], "energy_above_that_mixture_meV_per_atom": 30}, "structure": {"cell": {"a": 3.163, "b": 4.053, "c": 4.158}, "sites": [["Mg", "1a", 0, 0, 0], ["Ni", "1f", 0.5, 0.5, 0], ["Ru", "1d", 0.5, 0, 0.5], ["Ga", "1g", 0, 0.5, 0.5]], "relaxed_in": "r²SCAN", "before_relaxation": {"source": "a calculated one from the Alexandria database", "space_group": "Pmmm", "cell": {"a": 3.198, "b": 4.091, "c": 4.21}, "sites": [["Mg", "1a", 0, 0, 0], ["Ni", "1f", 0.5, 0.5, 0], ["Ru", "1d", 0.5, 0, 0.5], ["Ga", "1g", 0, 0.5, 0.5]]}}, "notes_on_the_results": {"notes": ["The formation energy is relative to hcp Mg, ferromagnetic fcc Ni, hcp Ru and α-Ga.", "No lower state came from starting with parallel or opposed spins."]}, "run_times": {"relaxation_and_ground_state": ["The learned potential PET-OMat, first guess at the structure, which DFT may not use (4 atoms): 8 s on 4 vCPUs (AMD EPYC).", "r²SCAN single point, 10 runs: from 5 s (4 atoms, 576 k-points, light settings) to 18 s (8 atoms, 288 k-points, spin-polarised, light settings) on 4 vCPUs (AMD EPYC), summing to 1.8 min.", "r²SCAN relaxation (4 atoms, 686 k-points, 5 steps): 13 s on 4 vCPUs (AMD EPYC).", "r²SCAN relaxation (4 atoms, 3,960 k-points, 4 steps): 14 s on 16 vCPUs (AMD EPYC).", "r²SCAN single point with band energies (4 atoms, 784 k-points, bands at 608 k-points): 12 s on 4 vCPUs (AMD EPYC).", "Together these used 13 vCPU-minutes."]}}